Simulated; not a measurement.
{"step": "cyclo[CH(SiCl3)CHCHCHCH]* → (Cp)* + SiCl3*", "abbreviations": {"Cp": "cyclopentadienyl, C5H5"}, "face": "CoSi₂(110)", "about": "Part of a network of reactions for the thermal atomic layer deposition of CoSi2 on itself. The slab was cut from the crystal at rev-vdW-DF2's lattice (a = 5.349 Å), and is 7.6 Å thick, with its lowest 60% of atoms held and Co and Si outermost. In rev-vdW-DF2 its surface energy is 16% above that of the lowest face that was tried, (111), at chemical potentials midway between those of the film's equilibria with its two neighbouring solids. In rev-vdW-DF2's tests of this slab with Cl, CO and an adatom, a finer k-mesh than the energies' moved an energy of adsorption by up to 0.03 eV (1.8%), a wider cell (where the site was the same) by 0.02 eV (1.3%), and more held layers by 0.03 eV (1.8%), where the percentages are of those energies' mean size.", "method": "Plane-wave PAW DFT in our DFT code. rev-vdW-DF2 made the structures and vibrations, from starts that learned potentials proposed, and r²SCAN+rVV10, optB88-vdW and RPBE are single points on those structures. optB88-vdW is close kin to rev-vdW-DF2, so their agreement shows little, and RPBE has no dispersion, so it binds large fragments too weakly. A star marks what is adsorbed. Each fragment is alone in its cell on a clean face, where a film that grows is crowded and rough. Energies are electronic, with no zero-point energy unless they say so. The slab is Co30Si60, with its lowest 54 atoms held, in a cell of 1.21 nm² by 27.5 Å, with a dipole correction. Its k-mesh is 2×2 shifted for structures and 3×3 shifted for energies, which are extrapolated from a Gaussian smearing of 0.2 eV. Each energy had a search for lower electronic states. rev-vdW-DF2's also tested for a magnet, and the other methods have spin only where it found one. Wavenumbers are with the slab held still, so by the reduced mass the stretch of a bond to one of its atoms is too low, by up to about half where that atom is much the lighter. Reactants and products are each at their lowest found, and apart, from runs that aren't among those timed here. For a metal complex that any cycle doses, a whole silane, H2, O2, O3 and N2O, that is only among the forms in which it lands from the gas. Free molecules and solids were relaxed in rev-vdW-DF2 too, in cells and meshes of their own, and each method has one cutoff for them and the slab. Atoms count as bonded within 1.22 times the sum of their covalent radii plus 0.1 Å, and hollows of different stacking aren't told apart.", "search": "The learned potential PET-MAD began 18 scans and 40 guesses with the bonds half made, and refined the lowest, which it also tried at 24 other places. Another learned potential climbed from 32 copies of the lowest tops. DFT tried 2 of the lowest paths, and a lower one may exist. Moves between sites and conformers are taken to be faster than the step. One calculator jumped between all these structures, which is the likely cause of any warning on its trajectory's energy.", "known_errors": ["Against 15 barriers of small molecules on Ru, Rh, Ir and NiAl, derived from measurements (three are those of functionals that match molecular beams, one of them RPBE), the mean absolute error was 0.41 eV (46% of the mean size) in rev-vdW-DF2, 0.50 (55%) in r²SCAN+rVV10, 0.35 (39%) in optB88-vdW and 0.16 (18%) in RPBE. On average rev-vdW-DF2 put the 7 from the gas 0.56 eV (77%) too low, the 5 splittings on the surface 0.29 eV (31%) too low and the 3 recombinations 0.28 eV (22%) too high. In rev-vdW-DF2, 29 differences between them of over 0.2 eV (0.87 on average) were 58% off, and 86% had the right sign. So rev-vdW-DF2 missed our pass mark (0.2 eV and 25%, with differences under 50% off and 85% right in sign). RPBE met it. Trends between faces are barely tested. No measured case had a halogen, a precursor or a large ligand, or was on Mo or a silicide.", "A random 162 steps were searched again on PET-MAD alone, about three times as hard and from another seed. In rev-vdW-DF2 its top was over 0.1 eV lower (about 14% of a typical barrier) in 24, and that much higher in 11. Only 10 of the lower ones were converged saddles that lead to the products, and those were at most 0.5 eV lower.", "As a test of the program alone, VASP made r²SCAN+rVV10 single points on the same structures for 1099 steps of smaller fragments without spin. Its barriers differed from our DFT code's by a mean 0.004 eV (0.6% of their mean size), and by at most 0.03."], "outcome": "The top is a saddle that was converged on DFT's forces, with a negative curvature along its mode. DFT relaxations from its two sides gave the structures before and after it. Those could stop at 0.05 eV/Å, so either may be a shelf and no true minimum.", "top_above_the_reactants_eV": {"rev-vdW-DF2": 1.66, "r²SCAN+rVV10": 1.98, "optB88-vdW": 1.59, "RPBE": 1.79, "range": "0.39 eV, 22% of their mean size (0.39 eV without RPBE)"}, "top_above_the_free_molecule_eV": {"rev-vdW-DF2": 0.1, "r²SCAN+rVV10": 0.18, "optB88-vdW": 0.03, "RPBE": 1.8, "range": "1.77 eV, 336% of their mean size (0.15 eV without RPBE)", "signs": "too near zero to tell"}, "reaction_energy_eV": {"rev-vdW-DF2": -0.45, "r²SCAN+rVV10": -0.49, "optB88-vdW": -0.39, "RPBE": -0.28, "range": "0.21 eV, 52% of their mean size (0.10 eV without RPBE)", "signs": "agree"}, "rates": {"about": "By transition-state theory, at kT/h over the highest in free energy of the top and the two sides, with no tunnelling, diffusion or count of equivalent paths. Where two fragments meet, a constant is per site, and is to be multiplied by both coverages. The adsorbate's atoms vibrate harmonically on a rigid slab, with imaginary modes and those under 50 cm⁻¹ raised to that, which understates the entropy of what is loosely bound.", "°C": [200, 300, 400], "forward": {"rev-vdW-DF2_zero_point_change_to_the_top_eV": -0.08, "rev-vdW-DF2_prefactor_over_the_top_at_300_°C_per_s": "1.6e+14", "log10_rate_constant_per_s": {"rev-vdW-DF2": [-2.8, 0.3, 2.5], "r²SCAN+rVV10": [-6.3, -2.6, 0.0], "optB88-vdW": [-2.1, 0.9, 3.0], "RPBE": [-4.1, -0.8, 1.5], "range": [4.2, 3.5, 3.0], "range_without_RPBE": [4.2, 3.5, 3.0]}}, "backward": {"rev-vdW-DF2_zero_point_change_to_the_top_eV": -0.02, "rev-vdW-DF2_prefactor_over_the_top_at_300_°C_per_s": "1.6e+14", "log10_rate_constant_per_s": {"rev-vdW-DF2": [-8.1, -4.1, -1.3], "r²SCAN+rVV10": [-12.0, -7.3, -4.0], "optB88-vdW": [-6.8, -3.0, -0.4], "RPBE": [-7.7, -3.8, -1.0], "range": [5.2, 4.3, 3.6], "range_without_RPBE": [5.2, 4.3, 3.6]}}, "from_the_gas": {"about": "Of an ideal gas that is trapped at every collision, and then either leaves or takes this step, on 15 sites a nm².", "collisions_per_site_and_s_at_10_Pa": [5700.0, 5200.0, 4800.0], "log10_chance_per_collision": {"rev-vdW-DF2": [-6.4, -6.0, -5.8], "r²SCAN+rVV10": [-7.2, -6.7, -6.4], "optB88-vdW": [-5.6, -5.4, -5.3], "RPBE": [-24.4, -21.0, -18.5], "range": [18.8, 15.6, 13.2], "range_without_RPBE": [1.6, 1.3, 1.1]}}}, "in_rev-vdW-DF2": {"apart": {"cyclo[CH(SiCl3)CHCHCHCH]*": "C to 1 Si (×2); C to 1 Co (×2)", "(Cp)*": "C to 1 Co; C to 1 Si (×3); C to 1 Co and 1 Si", "SiCl3*": "Si to 1 Co"}, "along_the_path": {"before": {"eV_against_the_top_on_the_structures_mesh": -1.67, "parting_Si2–C5_Å": 1.87, "bonded": "C to 1 Si (×2); C to 1 Co (×2)"}, "top": {"eV_against_the_top_on_the_structures_mesh": 0.0, "parting_Si2–C5_Å": 2.5, "bonded": "Cl to 1 Co; C to 1 Co; C to 1 Si"}, "after": {"eV_against_the_top_on_the_structures_mesh": -0.86, "parting_Si2–C5_Å": 4.62, "bonded": "Cl to 1 Co (×2); C to 1 Co and 1 Si; C to 1 Co; C to 1 Si"}}, "at_the_top": {"bonds_to_the_slab_Å": {"Cl4–Co(s)": [2.38], "C7–Co(s)": [2.24], "C13–Si(s)": [2.04]}, "own_bonds_Å": {"Cl1–Si2": 2.19, "Si2–Cl3": 2.11, "Si2–Cl4": 2.28, "C5–C7": 1.44, "C7–C9": 1.45, "C9–C11": 1.37, "C5–C13": 1.48, "C11–C13": 1.47}, "bader_charge_e": -0.93, "bader_charges_e": {"Cl1": -0.7, "Si2": 1.65, "Cl3": -0.71, "Cl4": -0.64, "C5": -0.15, "C7": -0.12, "C9": -0.03, "C11": -0.04, "C13": -0.47}, "work_function_eV": {"clean": 5.09, "with_it": 5.24}, "d_band_centre_of_the_bonded_atoms_when_clean_eV": -1.17, "largest_move_of_a_slab_atom_Å": 0.35, "wavenumbers_cm-1": "191i 33 52 64 71 73 99 108 127 152 177 187 192 215 283 307 358 450 494 591 742 755 795 823 861 895 923 971 992 1030 1035 1085 1222 1257 1311 1357 1470 3027 3043 3106 3117 3133", "structure_Å": "Cl1 0.00 0.00 2.70; Si2 -0.34 1.98 3.58; Cl3 0.59 1.76 5.46; Cl4 1.34 3.07 2.50; C5 -2.18 2.28 1.91; H6 -1.31 2.02 1.29; C7 -3.25 1.39 2.27; H8 -3.09 0.34 2.52; C9 -4.26 2.21 2.91; H10 -5.15 1.81 3.39; C11 -3.94 3.54 2.77; H12 -4.54 4.38 3.12; C13 -2.72 3.66 1.98; H14 -2.05 4.52 2.12; Co(s) 1.38 2.99 0.12; Co(s) -3.66 1.17 0.07; Si(s) -3.25 3.57 0.01"}}, "notes": ["cyclo[CH(SiCl3)CHCHCHCH]* is taken as it lands from the gas, with no full bond from its Si to the slab. A form with one may be much lower, and may be the one in which it lands on another face."], "run_times": ["a search for a fragment's poses with the learned potential PET-MAD (104 atoms): 1,424 s on 16 vCPUs (Intel Xeon).", "a search for a step's saddles with the learned potential PET-MAD (104 atoms): 2,712 s on 16 vCPUs (AMD EPYC).", "rev-vdW-DF2 search for a saddle and its ends in our DFT code, with the learned potential PET-MAD choosing the steps (104 atoms): 1,491 s on 16 vCPUs (AMD EPYC).", "rev-vdW-DF2 relaxation of a slab in our DFT code (90 atoms): 25 s on 16 vCPUs (AMD EPYC).", "rev-vdW-DF2 single point on a slab in our DFT code, with a search for lower electronic states, 3 runs (90 to 104 atoms): 54 to 848 s each on 16 vCPUs (Intel Xeon).", "r²SCAN+rVV10 single point on a slab in our DFT code, with a search for lower electronic states, 2 runs (90 to 104 atoms): 262 to 279 s each on 16 vCPUs (Intel Xeon).", "optB88-vdW single point on a slab in our DFT code, with a search for lower electronic states, 2 runs (90 to 104 atoms): 86 to 204 s each on 16 vCPUs (AMD EPYC, Intel Xeon).", "RPBE single point on a slab in our DFT code, with a search for lower electronic states, 2 runs (90 to 104 atoms): 43 to 65 s each on 16 vCPUs (AMD EPYC).", "searches for saddles and their ends with a learned potential, and not DFT (104 atoms): 32 s on one shared H100.", "rev-vdW-DF2 force constants of an adsorbate by finite differences in our DFT code, 3 runs (104 atoms): 452 to 1,275 s each on 16 vCPUs (AMD EPYC, Intel Xeon)."]}